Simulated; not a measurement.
{"formula": "Tl3CuCd2F9", "space_group": "C2/m", "property": "band gap", "method": {"name": "HSE06, without phonons or spin–orbit coupling, but for the values that name the coupling", "program": "dft", "known_error": "In our tests on 44 magnetic insulators of 3d metals, HSE06 missed the measured gap, mostly an edge of absorption, by 0.7 eV on average, and was usually too wide."}, "notes": ["The least direct gap is taken within one spin.", "Excitations within a partly filled d shell can absorb light far below this gap.", "That is with the moments along c, and is only an estimate, since a magnet's band edges may be other states in the two methods.", "Coordinates of k are in the reciprocal axes of the conventional cell.", "The remaining notes are on the crystal's structure and ground state.", "r²SCAN can choose the wrong magnetic order, or give one to a crystal that really has none."], "caution": "The crystal's structure or ground state is in some doubt; see the notes after the results.", "values": {"band_gap_eV": 4.12, "gap_type": "indirect", "valence_top_at": "zone-boundary point k = (0, 0, 0.5)", "conduction_bottom_at": "zone-boundary point k = (0.5, 0.5, −0.5)", "least_direct_gap_eV": 4.24, "least_direct_gap_at": "zone-boundary point k = (0.5, 0.5, −0.5)", "band_gap_with_spin_orbit_eV": 4.11, "sizes_of_the_largest_moments_within_atomic_spheres_μB": {"Cu": 0.83}}, "structure": {"cell": {"a": 10.724, "b": 5.995, "c": 7.469, "beta": 92.44}, "sites": [["Tl", "2a", 0, 0, 0], ["Tl", "4i", 0.3256, 0, 0.6679], ["Cu", "2c", 0, 0, 0.5], ["Cd", "4i", 0.3403, 0, 0.1788], ["F", "2b", 0, 0.5, 0], ["F", "4e", 0.25, 0.25, 0], ["F", "4i", 0.1826, 0, 0.3543], ["F", "8j", 0.0662, 0.2271, 0.6599]], "relaxed_in": "r²SCAN", "starting_structure": "a calculated one from the Alexandria database"}, "ground_state": {"method": "r²SCAN", "program": "dft", "energy_above_hull_meV_per_atom": 11, "band_gap_eV": 1.09, "band_gap_with_spin_orbit_eV": 1.08, "magnetic_order": "ferromagnetic", "kind_of_order_is_decided_in_this_method": false}, "notes_on_the_results": {"notes": ["Both edges belong to the minority spin.", "The gap with spin–orbit coupling is HSE06's, less the 0.01 eV that the coupling takes from the gap in r²SCAN on this structure.", "The remaining notes are on the crystal's structure and ground state.", "The crystal's relaxation began in space group P-3m1 with 15 atoms in the primitive cell, and didn't keep that symmetry.", "The magnetic order is undecided, since an order that lay near or below parallel spins in rougher runs has no final run on this structure."]}, "run_times": {"this_property": ["HSE06 single point with band energies (15 atoms, 36 k-points, bands at 5 k-points, spin-polarised): 1.7 min on 16 vCPUs (Intel Xeon)."]}}